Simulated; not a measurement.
{"formula": "CuMnFeS4", "space_group": "P4_122", "property": "Bader charges", "method": {"name": "r²SCAN, with Bader's analysis of the density", "program": "our DFT code", "known_error": "In our tests on over 100 crystals, our DFT code's and VASP's mean charges of an element differed by 0.01 e in the median, and by about 0.3 e at most, in perchlorates, where our DFT code's match a calculation with all the electrons."}, "notes": ["A Bader charge is not an oxidation state: in a salt it's usually smaller, and in an alloy it also counts how the atoms share the space.", "Our own script averages the atoms' charges, and gives any maximum of the density on a bond between two like atoms of a non-metal or metalloid to those atoms.", "Electrons between the atoms, as in an electride, count as an atom's unless the density has a maximum there.", "The remaining notes are on the crystal's structure and ground state.", "r²SCAN can give a metal moments that are too large, or that the real one lacks, and can choose the wrong order."], "caution": "The crystal's structure or ground state is in some doubt; see the notes after the results.", "values": {"mean_charges_e": {"Cu": 0.63, "Mn": 1.34, "Fe": 1.3, "S": -0.82}, "mean_basin_volumes_Å3": {"Cu": 13.3, "Mn": 9.2, "Fe": 9.8, "S": 21.8}}, "structure": {"cell": {"a": 6.967, "c": 9.844}, "sites": [["Cu", "4c", 0.2452, 0.2452, 0.375], ["Mn", "4a", 0, 0.2499, 0], ["Fe", "4b", 0.5, 0.2572, 0], ["S", "8d", 0.0147, 0.2461, 0.7613], ["S", "8d", 0.2445, 0.4854, 0.9978]], "relaxed_in": "r²SCAN", "starting_structure": "a calculated one from the Open Quantum Materials Database"}, "ground_state": {"method": "r²SCAN", "program": "our DFT code", "energy_above_hull_meV_per_atom": 46, "magnetic_order": "antiferromagnetic", "kind_of_order_is_decided_in_this_method": false}, "notes_on_the_results": {"notes": ["The remaining notes are on the crystal's structure and ground state.", "The magnetic order is undecided, since the lowest states are too close to rank with confidence.", "The ground state's bands, in r²SCAN, touch or overlap only slightly, and that functional can close a real gap."]}, "run_times": {"this_property": ["Our DFT code, r²SCAN single point with Bader charges (28 atoms, 245 k-points, spin-polarised): 4.9 min on 16 vCPUs (AMD EPYC)."]}}